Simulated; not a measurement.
{"formula": "CuAu2Sn4", "space_group": "C2/m", "property": "plasma frequency and Fermi velocity", "method": {"name": "r²SCAN", "program": "The DFT code and BoltzTraP2 26.3.1", "known_error": "In our tests on 28 metals, its plasma frequencies missed the measured ones by 13% in the median and were mostly too high, most of all in the magnets Fe and FeSn, at 1.7 and 2.6 times the measured."}, "notes": ["BoltzTraP2 interpolated the bands from 2625 irreducible k-points. The sums over the Fermi surface are at 300 K, without spin–orbit coupling. The plasma frequency is Drude's, unscreened. All electrons are taken to have one mean free path λ, which isn't calculated. Correlations that make electrons heavier are left out.", "The remaining notes are on the crystal's structure and ground state.", "r²SCAN puts grey tin, the reference for Sn, about 0.1 eV per atom too far below white tin, the metal (against the real difference in Mehl et al., arXiv:2010.07168). So a metal's formation energy can be about 0.1 eV too high for each Sn atom, as our fit to measured intermetallics also finds, with a wide scatter. That changes its energy above the hull only where elemental Sn is a competing phase."], "structure": {"cell": {"a": 7.701, "b": 4.479, "c": 9.555, "beta": 105.47}, "sites": [["Cu", "2a", 0, 0, 0], ["Au", "4i", 0.0936, 0, 0.283], ["Sn", "4i", 0.203, 0, 0.6044], ["Sn", "4i", 0.3746, 0, 0.1217]], "relaxed_in": "r²SCAN", "starting_structure": "a calculated one from the Alexandria database"}, "values": {"plasma_frequency_eV": 6.56, "rms_fermi_velocity_1e5_m_per_s": 10.0, "resistivity_times_mean_free_path_1e-16_ohm_m2": 12.1, "lowest_plasma_frequency_eV": 6.14, "highest_plasma_frequency_eV": 6.77, "resistivity_times_mean_free_path_along_best_axis_1e-16_ohm_m2": 11.5, "resistivity_times_mean_free_path_along_worst_axis_1e-16_ohm_m2": 13.4}, "ground_state": {"method": "r²SCAN", "program": "dft", "energy_above_hull_meV_per_atom": 41, "magnetic_order": "none"}, "notes_on_the_results": {"notes": ["The plasma frequency is 6.77 eV along a, 6.74 along b and 6.14 normal to the ab plane, with a root mean square of 6.56. On their own k-mesh, these sums have 0.37 states per eV and atom at the Fermi level.", "The resistivity times λ is 11.5 × 10⁻¹⁶ Ω m² along a, 11.5 along b and 13.4 normal to the ab plane, with a harmonic mean of 12.1.", "The remaining notes are on the crystal's structure and ground state.", "The crystal's structure is within 0.1 Å of space group R-3m.", "Another structure of this formula, one from Alexandria in space group C2/m, lies 25 meV per atom below the crystal."]}, "run_times": {"this_property": ["r²SCAN single point with band energies, 8 runs (7 atoms, 300 k-points): from 7 s (bands at 148 k-points) to 41 s (bands at 985 k-points) on 16 vCPUs, summing to 2.8 min.", "BoltzTraP2, band interpolation and Boltzmann transport, 4 runs (7 atoms, 6 bands): from 9 s (148 irreducible k-points) to 46 s (2,625 irreducible k-points) on 4 vCPUs (AMD EPYC), summing to 79 s.", "Together these used 50 vCPU-minutes."]}}